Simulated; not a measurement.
{"formula": "Y6P5S", "space_group": "C2/m", "property": "orbital make-up of the electronic states", "method": {"name": "r²SCAN, with Löwdin's projections of the states", "program": "our DFT code", "known_error": "In our tests on 61 crystals, our DFT code and VASP agreed within 0.05 eV on a centre and 1 point on a share nine times in ten, but another choice of orbitals often changes a share by 10 to 60% of itself, and typically moves a centre by 0.1 eV, or by 0.3 for an early metal's d and 0.7 for a metal's p."}, "notes": ["Our DFT code projects the states on free atoms' orbitals, made orthogonal by Löwdin's method, and our own script averages over energy, so counts and shares are approximate.", "A shell's centre is the mean energy of the middle 80% of its filled states, over all its element's atoms, and its marks are the means around their 10% and 90% points. Its count includes its share of the bonds, so a formally empty shell has one too.", "Energies are from the Fermi level, and states are counted down to −17 eV. A shell may have gaps between its marks, so its centre is a mean and needn't be a level. Weight in a distant band can pull a mark far out, and the centre too.", "Densities of states are of both spins, and are converged to about 5%, except beside narrow peaks and in dips. Those at the Fermi level are averaged over about 0.1 eV, so beside a steep edge they take in its tail.", "The rest of the states lies in shells that aren't named, such as most elements' outer s, or in no orbital, as between the atoms. Most metals' empty p shells aren't projected on, so their neighbours' counts and shares take in part of that weight.", "The d shell of Y is wide enough to take in part of the neighbours' states, so its weight in the filled states and at the Fermi level can be too high."], "structure": {"cell": {"a": 6.927, "b": 11.998, "c": 6.93, "beta": 109.44}, "sites": [["Y", "4i", 0.247, 0, 0.7528], ["Y", "8j", 0.2472, 0.1687, 0.2476], ["P", "2a", 0, 0, 0], ["P", "4g", 0, 0.3345, 0], ["P", "4h", 0, 0.1669, 0.5], ["S", "2d", 0, 0.5, 0.5]], "relaxed_in": "r²SCAN", "starting_structure": "a calculated one from the Alexandria database"}, "values": {"filled_shells": {"Y 4d": {"electrons_per_atom": 2.0, "centre_eV": null, "lower_mark_eV": null, "upper_mark_eV": -1.5}, "P 3p": {"electrons_per_atom": 4.0, "centre_eV": -2.9, "lower_mark_eV": -4.2, "upper_mark_eV": -1.9}, "S 3p": {"electrons_per_atom": 4.7, "centre_eV": -4.69, "lower_mark_eV": -5.2, "upper_mark_eV": -3.2}}, "states_at_the_fermi_level_per_eV_per_atom": 0.16, "mean_states_per_eV_per_atom_in_ranges_from_the_fermi_level": {"−1.5 to 0 eV": 0.088, "−0.3 to 0 eV": 0.14, "0 to 0.3 eV": 0.19, "0 to 1.5 eV": 0.32}, "shares_at_the_fermi_level_percent": {"Y 4d": 79, "P 3p": 14, "S 3p": 2, "the rest": 5}, "states_at_the_fermi_level_per_eV_per_atom_of_its_element": {"Y 4d": 0.25, "P 3p": 0.055, "S 3p": 0.036}}, "ground_state": {"method": "r²SCAN", "program": "our DFT code", "energy_above_hull_meV_per_atom": 0, "magnetic_order": "none"}, "notes_on_the_results": {"notes": ["Part of Y 4d lies far down, among the s bands, which pull its lower mark down to −9.5 eV, and can pull its centre too, which comes out at −3.63 eV, so neither is given as a value.", "Within 1.5 eV of the Fermi level the density of states, per eV and atom and averaged over about 0.1 eV, is highest (0.52) at the upper end of that range. Within 1.5 eV of the Fermi level it is lowest (0.039) at −0.90 eV."]}, "run_times": {"this_property": ["Our DFT code, r²SCAN single point with density of states (12 atoms, 6×6×6 k-mesh, 1,440-point k-mesh for the density of states): 47 s on 16 vCPUs (AMD EPYC)."]}}